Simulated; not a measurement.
{"formula": "C8H28Cl8N4O2Sn", "space_group": "P-1", "property": "Mössbauer parameters", "of": {"nucleus": "119Sn"}, "method": {"name": "r²SCAN+rVV10", "program": "dft", "known_error": "In our tests its isomer shifts missed 27 measured ones by 0.12 mm/s on average, and its splittings were typically a quarter off, and too large for tin(II)."}, "notes": ["The parameters are for atoms at rest. Velocities are for the γ ray of 23.87 keV. The splitting has the sign of eQVzz, for the excited level's tabulated quadrupole moment Q of −132 mb (Stone, IAEA, INDC(NDS)-0833, 2021).", "The isomer shift is against CaSnO₃ or SnO₂, from the density at the nucleus by a straight line that is fitted to the measured shifts of 27 sites. How well it ranks similar crystals hasn't been tested.", "Spin–orbit coupling is left out, which can move the gradients at and beside Sn. In our tests it moved some heavy elements' by next to nothing, and Bi's in Bi₂Se₃ by over half.", "The remaining notes are on the crystal's structure and ground state.", "In a crystal of molecules, the gap in r²SCAN+rVV10 was typically 35 to 45% narrower than by G₀W₀ in our tests."], "structure": {"cell": {"a": 6.899, "b": 7.24, "c": 11.872, "alpha": 94.05, "beta": 100.26, "gamma": 116.38}, "sites": [["N", "2i", 0.2239, 0.1121, 0.5756], ["N", "2i", 0.2961, 0.6218, 0.1601], ["H", "2i", 0.0328, 0.9003, 0.348], ["H", "2i", 0.0715, 0.926, 0.6958], ["H", "2i", 0.1204, 0.5941, 0.395], ["H", "2i", 0.1082, 0.5776, 0.6764], ["H", "2i", 0.0996, 0.3004, 0.4975], ["H", "2i", 0.1654, 0.546, 0.1998], ["H", "2i", 0.2416, 0.6791, 0.091], ["H", "2i", 0.2846, 0.0081, 0.5529], ["H", "2i", 0.3015, 0.2673, 0.4347], ["H", "2i", 0.3406, 0.5158, 0.1265], ["H", "2i", 0.3306, 0.3739, 0.7046], ["H", "2i", 0.4025, 0.1027, 0.8024], ["H", "2i", 0.4146, 0.8852, 0.2871], ["H", "2i", 0.4763, 0.6103, 0.3808], ["Sn", "1a", 0, 0, 0], ["C", "2i", 0.0232, 0.9898, 0.6218], ["C", "2i", 0.1553, 0.189, 0.4697], ["C", "2i", 0.4053, 0.2887, 0.6654], ["C", "2i", 0.4835, 0.7968, 0.2457], ["O", "2i", 0.0309, 0.5346, 0.3152], ["Cl", "2i", 0.1955, 0.3062, 0.9118], ["Cl", "2i", 0.1992, 0.8249, 0.9284], ["Cl", "2i", 0.2951, 0.1642, 0.1783], ["Cl", "2i", 0.3348, 0.7467, 0.5561]], "relaxed_in": "r²SCAN+rVV10", "starting_structure": "a measured one from the Crystallography Open Database"}, "values": {"sites": {"Sn": {"isomer_shift_mm_per_s": 0.67, "quadrupole_splitting_mm_per_s": 0.09, "Vzz_1e21_V_per_m2": -1.05, "asymmetry": 0.72, "Vzz_axis": "at 24° to its shortest bond (to Cl)"}}}, "ground_state": {"method": "r²SCAN+rVV10", "program": "dft", "energy_above_hull_meV_per_atom": 93, "magnetic_order": "none"}, "notes_on_the_results": {"notes": ["By Löwdin's projections, Sn's valence shell holds 1.06 s and 1.78 p electrons, of which the p orbital along the axis of Vzz holds 0.60 electrons, and the two across it 0.59 each on average. These counts move charge from anions to cations, so they compare only between sites with like neighbours, and to about 0.03 electron. In our tests an imbalance of under 0.2 electron followed the gradient poorly. In a few test crystals an s electron was worth about +3.6 mm/s of shift, and a p electron −0.4.", "The remaining notes are on the crystal's structure and ground state.", "Its volume ends 5% smaller than in the measured structure from which it began. The calculation leaves out thermal and zero-point expansion."]}, "run_times": {"this_property": ["r²SCAN+rVV10 single point with electric field gradients (51 atoms, 90 k-points): 18 s on 16 vCPUs (AMD EPYC).", "r²SCAN+rVV10 single point (51 atoms, 90 k-points): 33 s on 16 vCPUs (AMD EPYC).", "Together these used 14 vCPU-minutes."]}}